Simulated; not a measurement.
{"material": "amorphous Zn₅₂Ga₄₈ oxide", "family": "amorphous oxide semiconductors", "design": {"base": "Zn", "second": "Ga", "second_percent": 48, "third": null, "third_percent": 0, "fourth": null, "fourth_percent": 0}, "nominal_atomic_percent": {"Ga": 21.43, "O": 55.36, "Zn": 23.21}, "method": "One cell of this glass, which learned potentials quenched from the melt and DFT then relaxed. One cell's values scatter about the glass's. Springs kept the hot anions from pairing. So fast a quench leaves more disorder than a real glass has, and the composition may really crystallise or unmix. VASP then calculated the cells in r²SCAN+rVV10 at one k-point, without spin. A cell counts as relaxed if no force is over 0.15 eV/Å. A learned potential proposes how the ions follow a strain or a field, and directions in which it slides are pinned. That can leave one cell's modulus a fifth too high. The moduli are Voigt's averages, an upper bound. Neighbours are counted within 1.32 times the cation's usual distance to its three nearest anions, and their means are over the cations. The mean bond length averages each kind of bond's median. The formation energy is from the elements' crystals and molecules, whose runs had their own cutoff and k-meshes, with no correction. The electrons' responses are plain r²SCAN's. The spectrum is of independent electrons on a finer mesh, with the empty bands raised by HSE06's shift. Tauc's line is fitted where α is 30,000 to 200,000 per cm, and no gap is given where it ends well below the cells' lowest transitions. The index is at 633 nm, from ε∞ in a finite field, with that spectrum's dispersion.", "check_against_measurements": {"summary": "Against measurements on dense films and bulk glasses of oxides and oxynitrides, this method's mean error, and its root-mean-square error in a change, were: density 1% low and 5% (45 cases); Young's modulus 18% low and 21% (29 cases); index 1% high and 3% (34 cases); dielectric constant κ 3% low and 37% (76 cases); Tauc gap 13% low and 23% (31 cases, and 1 with no value). Over amorphous materials of all sorts, they were 1% high and 2% for 50 bond lengths, and 1% high and 13% for 53 coordination numbers. No formation energy or thermal conductivity was compared.", "properties": {"density": {"bar": "met", "least_change_taken_as_resolved": "12%"}, "Young's modulus": {"bar": "missed, with an error in a change of 21% (23% among films), against a bar of 11% and 64% for predicting no change", "least_change_taken_as_resolved": "26%"}, "refractive index": {"bar": "missed, with an error in a change of 4.1% among films, against a bar of 3.5% and 19% for predicting no change", "least_change_taken_as_resolved": "7%"}, "dielectric constant κ": {"bar": "missed, with an error in a change of 37% (45% among films), against a bar of 15% and 90% for predicting no change", "least_change_taken_as_resolved": "57%"}, "mean bond length": {"bar": "missed, with an error in a change of 2.7% among films, against a bar of 2% and 22% for predicting no change", "least_change_taken_as_resolved": "4%"}, "mean coordination number": {"bar": "missed, with an error in a change of 13% (15% among films), against a bar of 10% and 69% for predicting no change", "least_change_taken_as_resolved": "17%"}}}, "atoms_in_the_cell": {"Ga": 22, "O": 57, "Zn": 24}, "density_g_per_cm3": 5.158, "youngs_modulus_gpa": 96.071, "mean_coordination": 4.217, "mean_bond_length_angstrom": 1.928, "formation_energy_ev_per_atom": -1.767, "bulk_modulus_gpa": 91.094, "shear_modulus_gpa": 36.274, "failures": [], "structure_from_the_learned_potential": {"cubic_cell_side_angstrom": 10.931, "positions_angstrom": {"Ga": [[9.552, 4.334, 9.972], [4.486, 0.231, 2.026], [10.404, 10.12, 7.78], [2.292, 10.875, 10.556], [5.695, 4.51, 4.71], [1.407, 1.502, 2.511], [0.665, 6.746, 2.255], [7.478, 5.848, 2.394], [3.571, 0.531, 4.936], [6.625, 1.438, 3.964], [7.174, 6.953, 5.503], [9.59, 0.649, 3.262], [4.356, 6.381, 7.18], [3.228, 1.276, 8.012], [2.76, 3.701, 6.315], [8.03, 1.612, 9.175], [4.076, 4.397, 9.523], [1.35, 5.259, 8.261], [7.85, 9.11, 9.18], [9.77, 6.519, 7.741], [8.02, 9.705, 5.686], [10.894, 4.606, 4.978]], "O": [[7.911, 1.169, 2.661], [9.756, 10.141, 2.105], [8.455, 0.415, 4.95], [6.876, 2.991, 4.913], [1.469, 3.428, 7.628], [0.495, 9.221, 6.406], [8.965, 6.815, 2.018], [2.374, 4.979, 9.82], [2.403, 5.97, 1.97], [0.516, 8.094, 3.514], [1.678, 3.801, 4.833], [2.757, 5.487, 6.959], [7.99, 5.266, 10.053], [4.728, 4.331, 0.349], [8.619, 9.628, 7.427], [6.201, 8.314, 9.074], [10.453, 0.94, 7.21], [4.533, 4.589, 3.226], [9.033, 7.56, 9.123], [10.798, 9.824, 9.58], [7.823, 4.113, 1.719], [5.251, 9.546, 2.394], [6.07, 6.688, 1.5], [2.733, 9.181, 10.062], [3.077, 0.829, 3.139], [10.698, 6.048, 6.077], [4.607, 0.138, 8.428], [9.651, 2.422, 9.7], [1.851, 1.09, 9.167], [6.753, 2.343, 10.388], [3.954, 0.606, 0.319], [8.825, 8.263, 4.757], [7.464, 2.227, 7.579], [3.176, 9.645, 4.904], [8.024, 8.771, 0.243], [8.01, 6.355, 7.027], [10.919, 5.212, 3.196], [10.077, 3.008, 5.241], [1.095, 0.623, 0.864], [5.399, 0.379, 4.832], [4.518, 3.45, 5.871], [4.321, 2.754, 8.644], [5.434, 6.109, 5.745], [5.504, 1.788, 2.323], [2.249, 3.126, 1.876], [8.149, 10.883, 9.815], [6.459, 8.701, 5.51], [0.798, 7.099, 8.324], [3.751, 8.068, 7.44], [7.244, 5.642, 4.167], [10.711, 4.086, 0.447], [10.452, 2.136, 2.345], [5.219, 5.51, 8.606], [10.383, 4.908, 8.491], [2.631, 1.444, 6.236], [0.528, 0.504, 4.023], [0.249, 7.184, 0.526]], "Zn": [[10.615, 7.76, 5.29], [6.61, 4.417, 0.043], [0.335, 2.14, 8.452], [2.515, 4.54, 3.343], [4.346, 5.993, 1.746], [9.546, 10.135, 0.193], [1.031, 8.193, 9.991], [9.753, 3.995, 2.228], [4.44, 9.15, 8.887], [4.213, 3.11, 1.854], [5.187, 1.274, 9.911], [6.985, 6.502, 8.725], [10.75, 1.985, 0.362], [9.229, 7.166, 0.099], [6.438, 8.597, 1.217], [0.502, 1.613, 5.665], [1.651, 4.601, 0.612], [9.348, 8.486, 2.871], [5.754, 2.799, 7.125], [7.225, 2.18, 1.299], [1.369, 9.664, 4.293], [5.044, 9.271, 4.401], [8.509, 2.281, 5.969], [1.944, 8.251, 7.185]]}}, "structure_relaxed_by_dft": {"cubic_cell_side_angstrom": 10.893, "positions_angstrom": {"Ga": [[9.512, 4.329, 9.949], [4.461, 0.217, 2.014], [10.36, 10.101, 7.753], [2.248, 10.831, 10.516], [5.697, 4.472, 4.679], [1.391, 1.508, 2.517], [0.66, 6.729, 2.243], [7.454, 5.811, 2.368], [3.562, 0.511, 4.928], [6.622, 1.398, 3.951], [7.165, 6.922, 5.465], [9.558, 0.637, 3.26], [4.348, 6.378, 7.129], [3.22, 1.273, 7.986], [2.759, 3.683, 6.286], [8.011, 1.607, 9.145], [4.05, 4.401, 9.482], [1.336, 5.264, 8.206], [7.828, 9.088, 9.177], [9.735, 6.513, 7.71], [7.959, 9.673, 5.679], [10.862, 4.579, 4.963]], "O": [[7.867, 1.066, 2.612], [9.783, 10.085, 2.113], [8.412, 0.416, 4.932], [6.877, 2.963, 4.884], [1.451, 3.427, 7.59], [0.48, 9.216, 6.363], [8.966, 6.756, 2.016], [2.353, 5.003, 9.772], [2.407, 5.97, 1.962], [0.521, 8.068, 3.513], [1.677, 3.754, 4.8], [2.748, 5.481, 6.903], [7.958, 5.281, 10.043], [4.695, 4.323, 0.348], [8.565, 9.613, 7.419], [6.172, 8.291, 9.112], [10.374, 0.967, 7.184], [4.524, 4.567, 3.202], [9.018, 7.558, 9.095], [10.786, 9.815, 9.551], [7.792, 4.067, 1.704], [5.207, 9.482, 2.382], [6.054, 6.675, 1.494], [2.724, 9.144, 10.008], [3.058, 0.814, 3.136], [10.675, 6.025, 6.058], [4.619, 0.143, 8.377], [9.623, 2.42, 9.683], [1.832, 1.101, 9.133], [6.726, 2.352, 10.351], [3.924, 0.604, 0.305], [8.768, 8.219, 4.743], [7.44, 2.236, 7.561], [3.149, 9.582, 4.912], [8.027, 8.742, 0.278], [7.98, 6.339, 7.01], [0.012, 5.196, 3.189], [10.037, 2.988, 5.205], [1.065, 0.613, 0.872], [5.388, 0.349, 4.827], [4.509, 3.409, 5.834], [4.299, 2.757, 8.608], [5.419, 6.078, 5.695], [5.484, 1.773, 2.314], [2.234, 3.119, 1.861], [8.122, 10.854, 9.823], [6.408, 8.657, 5.518], [0.794, 7.105, 8.26], [3.754, 8.067, 7.395], [7.258, 5.591, 4.147], [10.676, 4.089, 0.461], [10.395, 2.137, 2.35], [5.208, 5.499, 8.56], [10.339, 4.903, 8.465], [2.602, 1.425, 6.216], [0.525, 0.51, 4.024], [0.257, 7.152, 0.505]], "Zn": [[10.571, 7.732, 5.266], [6.573, 4.392, 0.03], [0.318, 2.151, 8.432], [2.506, 4.538, 3.327], [4.337, 5.97, 1.732], [9.55, 10.105, 0.215], [1.033, 8.152, 9.938], [9.715, 3.99, 2.241], [4.428, 9.123, 8.867], [4.191, 3.083, 1.843], [5.171, 1.275, 9.881], [6.954, 6.486, 8.706], [10.706, 2.001, 0.383], [9.194, 7.12, 0.096], [6.415, 8.581, 1.197], [0.518, 1.619, 5.659], [1.644, 4.61, 0.603], [9.31, 8.442, 2.856], [5.732, 2.787, 7.108], [7.202, 2.15, 1.296], [1.354, 9.641, 4.271], [5.006, 9.203, 4.389], [8.496, 2.255, 5.969], [1.949, 8.256, 7.122]]}}, "run_times": ["melt and quench on the learned potential PET-MAD-S 1.6 (with VASP's single points, to correct its pressure), 6 runs (101 to 103 atoms): 2,938 to 3,716 s each on 16 vCPUs (AMD EPYC).", "r²SCAN+rVV10 relaxation in VASP, 6 runs (101 to 103 atoms): 980 to 3,041 s each on 16 vCPUs (AMD EPYC, Intel Xeon).", "r²SCAN response to a field in VASP, 4 runs (101 to 103 atoms): 1,327 to 4,404 s each on 16 vCPUs (AMD EPYC, Intel Xeon).", "r²SCAN+rVV10 force constants in VASP, 4 runs (101 to 103 atoms): 1,152 to 1,774 s each on 16 vCPUs (AMD EPYC, Intel Xeon).", "r²SCAN+rVV10 elastic constants in VASP, 6 runs (101 to 103 atoms): 1,941 to 2,948 s each on 16 vCPUs (AMD EPYC, Intel Xeon).", "HSE06 levels in VASP, 4 runs (101 to 103 atoms): 428 to 628 s each on 16 vCPUs (AMD EPYC).", "r²SCAN optical spectrum in VASP, 4 runs (101 to 103 atoms): 2,360 to 2,475 s each on 16 vCPUs (AMD EPYC)."]}